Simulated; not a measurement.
{"formula": "SmOs2", "space_group": "P6_3/mmc", "property": "electric field gradients and quadrupole couplings", "method": {"name": "r²SCAN", "program": "our DFT code", "known_error": "These runs use's own PAW data, which differ from the ground state's."}, "notes": ["The gradients are for atoms at rest. Vzz is the tensor's principal value of largest size. A coupling is the size of eQVzz/h, for the isotope's tabulated quadrupole moment Q (Stone, IAEA, INDC(NDS)-0833, 2021). A site's number counts its element's sites in the structure's order.", "Spin–orbit coupling is left out, which can move the gradients at and beside Os. In our tests it moved some heavy elements' by next to nothing, and Bi's in Bi₂Se₃ by over half.", "In our tests on five metals of lanthanides with 4f in the core, each relaxed in both codes, our DFT code's and VASP's gradients at atoms other than the lanthanide and Pt differed by up to a quarter, and small ones and their asymmetries by more.", "Any hyperfine field from the 4f moments of Sm is left out.", "The remaining notes are on the crystal's structure and ground state.", "Sm is calculated as trivalent, with its 4f electrons held in the core, so their moment and levels are left out. Its PAW file is pslibrary's, regenerated with an added f projector that was set by agreement with VASP.", "The ground state's values with spin–orbit coupling are our DFT code's without it, plus the changes that VASP finds in r²SCAN, since our DFT code can't add it with our PAW files that hold 4f electrons in the core."], "caution": "The crystal's structure or ground state is in some doubt; see the notes after the results.", "values": {"sites": {"Sm": {"Vzz_1e21_V_per_m2": null}, "Os1": {"Vzz_1e21_V_per_m2": -22.0, "asymmetry": 0.0, "Vzz_axis": "along c", "isotope": "189Os", "quadrupole_coupling_size_MHz": 457, "highest_NQR_line_MHz": 228}, "Os2": {"Vzz_1e21_V_per_m2": -16.7, "asymmetry": 0.07, "Vzz_axis": "at right angles to c", "isotope": "189Os", "quadrupole_coupling_size_MHz": 346, "highest_NQR_line_MHz": 173}}}, "structure": {"cell": {"a": 5.298, "c": 9.058}, "sites": [["Sm", "4f", "1/3", "2/3", 0.065], ["Os", "2a", 0, 0, 0], ["Os", "6h", 0.83, 0.66, 0.25]], "relaxed_in": "r²SCAN", "starting_structure": "a calculated one from the Materials Project"}, "ground_state": {"method": "r²SCAN", "program": "our DFT code", "energy_above_hull_meV_per_atom": 0, "magnetic_order_without_4f_moments": "none"}, "notes_on_the_results": {"notes": ["In 10²¹ V/m², Vzz comes out as −3.04 (asymmetry 0.00) at Sm. That isn't given as a value, since the 4f electrons are frozen as a round shell, which leaves out their own gradient.", "By Löwdin's projections in our DFT code, Os1's d orbitals hold 7.00 electrons, and dxy + dx²−y² − (dxz + dyz)/2 − dz² is +0.23, with z along the axis of Vzz; Os2's d orbitals hold 6.93 electrons, and dxy + dx²−y² − (dxz + dyz)/2 − dz² is +0.24, with z along the axis of Vzz. These counts move charge from anions to cations, so they compare only between sites with like neighbours, and to about 0.03 electron. A positive imbalance makes Vzz more positive, but uneven p orbitals, which aren't counted, often outweigh it.", "We haven't compared a gradient at Os1 and Os2 with measurement, so the known error doesn't cover it.", "The remaining notes are on the crystal's structure and ground state.", "Learned potentials relaxed some other structures of this formula and put them higher, and DFT didn't calculate them, so one may still be lower."]}, "run_times": {"this_property": ["Our DFT code, r²SCAN single point with electric field gradients (12 atoms, 1,008 k-points): 97 s on 4 vCPUs (Intel Xeon).", "Our DFT code, r²SCAN single point with electric field gradients on a coarser k-mesh as a check (12 atoms, 600 k-points): 66 s on 4 vCPUs (Intel Xeon).", "Our DFT code, r²SCAN single point (12 atoms, 600 k-points): 31 s on 4 vCPUs (AMD EPYC).", "Together these used 13 vCPU-minutes."]}}